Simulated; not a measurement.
{"formula": "Sr3Ga2Ge4", "space_group": "C2/m", "property": "relaxed structure and formation energy", "method": {"name": "r²SCAN", "program": "dft", "known_error": "On alloys and other crystals with few anions or none in our tests, it missed measured formation enthalpies by 0.05 eV per atom and volumes by 1.5% on average. Its competing phases and elements may have used any of our builds. Put on one zero, their energies agreed within 0.13 meV per atom in nine of ten, but about one magnetic run in fifty ended in another state."}, "notes": ["The hull is built from a list of measured and predicted phases of these elements, in the same method. Most of those were relaxed by a learned potential and then loosely by DFT, which in a few left the potential's cell as it was.", "The states at the Fermi level are averaged over about 0.1 eV.", "A label such as Sr1 counts that element's sites, in the structure's order.", "The formation energy is relative to fcc Sr (ferromagnetic in r²SCAN, unlike the real metal; the moments lower that metal by about 8 meV per Sr atom), α-Ga and diamond Ge."], "caution": "Some of these results are doubtful; see the notes after them.", "structure": {"cell": {"a": 12.271, "b": 4.199, "c": 8.788, "beta": 92.03}, "sites": [["Sr", "2a", 0, 0, 0], ["Sr", "4i", 0.3348, 0, 0.3346], ["Ga", "4i", 0.4132, 0, 0.7459], ["Ge", "4i", 0.0778, 0, 0.4091], ["Ge", "4i", 0.2516, 0, 0.916]], "relaxed_in": "r²SCAN", "before_relaxation": {"source": "a calculated one from the Alexandria database", "space_group": "C2/m", "cell": {"a": 12.192, "b": 4.311, "c": 8.853, "beta": 95.42}, "sites": [["Sr", "2a", 0, 0, 0], ["Sr", "4i", 0.33, 0, 0.3251], ["Ga", "4i", 0.4111, 0, 0.7336], ["Ge", "4i", 0.0814, 0, 0.4187], ["Ge", "4i", 0.2925, 0, 0.9532]]}}, "values": {"formation_energy_eV_per_atom": -0.588, "energy_above_hull_meV_per_atom": 27, "cohesive_energy_eV_per_atom": 3.54, "band_gap_eV": 0.0, "states_at_fermi_level_per_eV_per_atom": 0.41, "unenhanced_sommerfeld_coefficient_mJ_per_K2_per_mol_of_atoms": 0.97, "density_g_per_cm3": 5.08, "volume_Å3_per_atom": 25.14, "magnetic_order": "none", "dimensions_of_bonding": 3, "is_polar": false, "nearest_neighbours_Å": {"Ga–Ge": 2.51, "Sr–Ga": 3.2, "Sr–Ge": 3.2}, "neighbours": {"Sr1": "8 Ge (2 at 3.20, 2 at 3.69 and 4 at 3.75 Å) and 4 Ga at 3.22 Å", "Sr2": "4 Ga (1 at 3.20, 1 at 3.71 and 2 at 3.74 Å) and 8 Ge (5 at 3.20 to 3.24 and 3 at 3.69 to 3.78 Å)", "Ga": "3 Ge (2 at 2.51 and 1 at 2.53 Å) and 6 Sr (3 at 3.20 to 3.22 and 3 at 3.71 to 3.74 Å)", "Ge1": "2 Ga at 2.51 Å, 1 Ge at 2.53 Å and 6 Sr (2 at 3.23, 1 at 3.24 and 3 at 3.69 Å)", "Ge2": "1 Ga at 2.53 Å, 2 Ge at 2.57 Å and 3 Sr at 3.20 Å [3 more Sr at 3.75 to 3.78 Å]"}, "lowest_mixture_of_other_formulas": [{"formula": "SrGaGe", "space_group": "P6_3/mmc", "share_of_atoms": 0.667, "formation_energy_eV_per_atom": -0.636, "structure_is_from": "the Materials Project"}, {"formula": "SrGe2", "space_group": "P-3m1", "share_of_atoms": 0.333, "formation_energy_eV_per_atom": -0.572, "structure_is_from": "the Materials Project"}], "energy_above_that_mixture_meV_per_atom": 27}, "notes_on_the_results": {"notes": ["DFT reaches this structure both by itself and after a learned potential has taken the relaxation's first steps. No distortion of lower symmetry was looked for, except any that an order of spins or orbitals brings, so the crystal may be unstable against one.", "The crystal's relaxation moved far from the starting structure.", "Another structure of this formula, one built by analogy with a form of Sr₃Al₂Ge₄, in space group C2/m too but with its atoms arranged differently, lies 10 meV per atom above the crystal.", "No moments survive from a start with parallel spins."]}, "run_times": {"relaxation_and_ground_state": ["The learned potential PET-MAD, first guess at the structure, which DFT may not use (9 atoms): 10 s on 4 vCPUs (AMD EPYC).", "r²SCAN single point, 3 runs (9 atoms): from 7 s (144 k-points, light settings) to 16 s (48 k-points, spin-polarised) on 4 vCPUs, summing to 37 s.", "r²SCAN single point, 2 runs (9 atoms): 12 s (384 k-points) and 16 s (144 k-points, spin-polarised, light settings) on 16 vCPUs.", "r²SCAN relaxation, 3 runs (9 atoms): from 9 s (162 k-points, 7 steps) to 36 s (81 k-points, 10 steps) on 16 vCPUs, summing to 65 s.", "r²SCAN single point with band energies (9 atoms, 240 k-points, bands at 277 k-points): 10 s on 16 vCPUs (AMD EPYC).", "Together these used 31 vCPU-minutes."]}}